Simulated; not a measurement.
{"formula": "EuMnCoGe2", "space_group": "I-4m2", "property": "relaxed structure and formation energy", "method": {"name": "r²SCAN", "program": "dft", "known_error": "On magnetic metals in our tests, it missed measured formation enthalpies by 0.08 eV per atom and volumes by 2% on average. Its competing phases and elements may have used any of our builds. Put on one zero, their energies agreed within 0.13 meV per atom in nine of ten, but about one magnetic run in fifty ended in another state."}, "notes": ["A learned potential took the relaxation's first steps, and DFT finished it. No distortion of lower symmetry was looked for, except any that an order of spins or orbitals brings, so the crystal may be unstable against one.", "The hull is built from a list of measured and predicted phases of these elements, in the same method. Most of those were relaxed by a learned potential and then loosely by DFT, which in a few left the potential's cell as it was.", "In our tests the cohesive energies of 22 transition metals missed by 0.4 eV per atom on average, and a compound carries its elements' errors in proportion.", "The states at the Fermi level are averaged over about 0.1 eV.", "Our list of phases has no other structure of this formula, so none was compared.", "r²SCAN can give a metal moments that are too large, or that the real one lacks, and can choose the wrong order."], "structure": {"cell": {"a": 4.146, "c": 10.462}, "sites": [["Eu", "2a", 0, 0, 0], ["Mn", "2c", 0, 0.5, 0.25], ["Co", "2d", 0, 0.5, 0.75], ["Ge", "4e", 0, 0, 0.3746]], "relaxed_in": "r²SCAN", "before_relaxation": {"source": "a calculated one from the Open Quantum Materials Database", "space_group": "I-4m2", "cell": {"a": 4.027, "c": 10.631}, "sites": [["Eu", "2a", 0, 0, 0], ["Mn", "2c", 0, 0.5, 0.25], ["Co", "2d", 0, 0.5, 0.75], ["Ge", "4e", 0, 0, 0.3722]]}}, "values": {"formation_energy_eV_per_atom": -0.477, "energy_above_hull_meV_per_atom": 28, "cohesive_energy_eV_per_atom": 4.06, "band_gap_eV": 0.0, "states_at_fermi_level_per_eV_per_atom": 0.55, "unenhanced_sommerfeld_coefficient_mJ_per_K2_per_mol_of_atoms": 1.3, "density_g_per_cm3": 7.59, "volume_Å3_per_atom": 17.98, "magnetic_order": "ferrimagnetic", "kind_of_order_is_decided_in_this_method": true, "net_moment_μB_per_formula_unit": 9.08, "dimensions_of_bonding": 3, "is_polar": false, "nearest_neighbours_Å": {"Co–Ge": 2.45, "Mn–Ge": 2.45, "Eu–Ge": 3.21}, "neighbours": {"Eu": "8 Ge at 3.21 Å, 4 Mn at 3.34 Å and 4 Co at 3.34 Å", "Mn": "4 Ge at 2.45 Å, 4 Co at 2.93 Å and 4 Eu at 3.34 Å", "Co": "4 Ge at 2.45 Å, 4 Mn at 2.93 Å and 4 Eu at 3.34 Å", "Ge": "2 Mn at 2.45 Å, 2 Co at 2.45 Å, 1 Ge at 2.62 Å and 4 Eu at 3.21 Å"}, "lowest_mixture_of_other_formulas": [{"formula": "Co2MnGe", "space_group": "Fm-3m", "share_of_atoms": 0.4, "formation_energy_eV_per_atom": -0.272, "structure_is_from": "the Materials Project"}, {"formula": "EuMn2Ge2", "space_group": "I4/mmm", "share_of_atoms": 0.25, "formation_energy_eV_per_atom": -0.566, "structure_is_from": "the Materials Project"}, {"formula": "Eu3Ge5", "space_group": "Cmcm", "share_of_atoms": 0.2, "formation_energy_eV_per_atom": -0.666, "structure_is_from": "the Materials Project"}, {"formula": "EuGe", "space_group": "Cmcm", "share_of_atoms": 0.15, "formation_energy_eV_per_atom": -0.809, "structure_is_from": "the Materials Project"}], "energy_above_that_mixture_meV_per_atom": 28}, "notes_on_the_results": {"notes": ["The formation energy is relative to distorted bcc Eu (antiferromagnetic in r²SCAN), antiferromagnetic δ-Mn (lower in r²SCAN than its usual form), ferromagnetic fcc Co (lower in r²SCAN than its usual form) and diamond Ge.", "r²SCAN puts Eu's filled 4f levels too high, which narrows the gap of a compound of divalent Eu or closes it, and its volume can be 5% too small. r²SCAN puts the magnetic metals Cr, Fe and Co too low in energy beside many of their compounds, so one that has been made can seem unstable, most of all where that element is among its competing phases. In our tests, the formation energies of CoSb, Co₂P, Zr₂Co, HfCo₂, FeGe, FeSi and Cr₃Si lay about 0.1 to 0.2 eV per atom above measured ones, but those of Pt's alloys with Cr or Fe (CrPt₃, FePt, FePt₃ and Fe₃Pt) lay about as far below."]}, "run_times": {"relaxation_and_ground_state": ["The learned potential PET-OMat, first guess at the structure, which DFT may not use (5 atoms): 17 s on 4 vCPUs (Intel Xeon).", "r²SCAN single point, 2 runs (5 atoms, 128 k-points, spin-polarised): 3.8 to 4.8 min each on 4 vCPUs (Intel Xeon).", "r²SCAN relaxation, 3 runs (spin-polarised, 6 steps): from 14 s (5 atoms, 512 k-points) to 49 s (10 atoms, 256 k-points) on 16 vCPUs (Intel Xeon), summing to 81 s.", "r²SCAN single point, 9 runs (spin-polarised): from 15 s (5 atoms, 512 k-points, light settings) to 69 s (10 atoms, 256 k-points, light settings) on 4 vCPUs (Intel Xeon), summing to 5.5 min.", "r²SCAN single point, 6 runs (10 atoms, spin-polarised, light settings): from 7 s (256 k-points) to 18 s (288 k-points) on 16 vCPUs, summing to 82 s.", "r²SCAN single point with band energies (5 atoms, 972 k-points, bands at 210 k-points, spin-polarised): 10 s on 16 vCPUs (AMD EPYC).", "Together these used 1.7 vCPU-hours."]}}